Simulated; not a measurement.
{"formula": "Sc7GaS5", "space_group": "Cmcm", "property": "plasma frequency and Fermi velocity", "method": {"name": "r²SCAN", "program": "The DFT code and BoltzTraP2 26.3.1", "known_error": "In our tests on 28 metals, its plasma frequencies missed the measured ones by 13% in the median and were mostly too high, most of all in the magnets Fe and FeSn, at 1.7 and 2.6 times the measured."}, "notes": ["BoltzTraP2 interpolated the bands from 603 irreducible k-points. The sums over the Fermi surface are at 300 K, without spin–orbit coupling. The plasma frequency is Drude's, unscreened. All electrons are taken to have one mean free path λ, which isn't calculated. Correlations that make electrons heavier are left out."], "structure": {"cell": {"a": 3.651, "b": 12.184, "c": 21.807}, "sites": [["Sc", "4c", 0, 0.4789, 0.25], ["Sc", "8f", 0, 0.0921, 0.6127], ["Sc", "8f", 0, 0.1826, 0.177], ["Sc", "8f", 0, 0.3607, 0.5359], ["Ga", "4c", 0, 0.8077, 0.25], ["S", "4a", 0, 0, 0], ["S", "8f", 0, 0.275, 0.0723], ["S", "8f", 0, 0.4516, 0.6412]], "relaxed_in": "r²SCAN", "starting_structure": "a calculated one from the Alexandria database"}, "values": {"plasma_frequency_eV": 2.52, "rms_fermi_velocity_1e5_m_per_s": 2.83, "resistivity_times_mean_free_path_1e-16_ohm_m2": 23.5, "lowest_plasma_frequency_eV": 1.99, "highest_plasma_frequency_eV": 2.8, "resistivity_times_mean_free_path_along_best_axis_1e-16_ohm_m2": 19.5, "resistivity_times_mean_free_path_along_worst_axis_1e-16_ohm_m2": 33.4}, "ground_state": {"method": "r²SCAN", "program": "dft", "energy_above_hull_meV_per_atom": 5, "magnetic_order": "none"}, "notes_on_the_results": {"notes": ["The plasma frequency is 2.80 eV along a, 2.69 along b and 1.99 along c, with a root mean square of 2.52. On their own k-mesh, these sums have 0.56 states per eV and atom at the Fermi level.", "The resistivity times λ is 19.5 × 10⁻¹⁶ Ω m² along a, 21.7 along b and 33.4 along c, with a harmonic mean of 23.5."]}, "run_times": {"this_property": ["r²SCAN single point with band energies, 7 runs (26 atoms, 96 k-points): from 24 s (bands at 54 k-points) to 91 s (bands at 603 k-points) on 16 vCPUs (AMD EPYC), summing to 7.0 min.", "BoltzTraP2, band interpolation and Boltzmann transport, 4 runs (26 atoms, 14 bands): from 2 s (54 irreducible k-points) to 5 s (603 irreducible k-points) on 4 vCPUs (Intel Xeon), summing to 13 s.", "Together these used 1.9 vCPU-hours."]}}